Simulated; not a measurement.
{"series": "The residual resistivity of Rh (fcc) with Re on sites of Rh", "what_changes": "their number", "about": "These values are gathered from the members' own records, and the series may have further members that aren't given here. A pair of members is compared in the methods that have both. The methods disagree on it if two put it in opposite orders, each by more than any stated margin, and it's otherwise too close to tell if one is within that margin. Signs are counted likewise. A percentage is null where the mean size is within the margin. Agreement between methods doesn't show that they're right.", "quantities": [{"quantity": "the residual resistivity, in µΩ·cm", "methods_and_checks": ["The Kubo–Greenwood formula on plane-wave DFT in VASP, with our own extrapolation from an added scattering rate η to none, in three random supercells of about 200 sites, with their atoms at rest after relaxations by a learned potential and then PBEsol. The cells' scatter leaves a value unsure by several per cent or more, in all the methods alike, so close members' order is unsure. We didn't calculate whether a crystal would hold so much disorder. We compared about 680 of our results with about 3 defects for each 100 sites, in PBEsol, with the dilute limit by another method and program, which they needn't match exactly. In hosts with ample carriers, about 530 defects with no spin gave a median of 0.99 times that limit, with four fifths between 0.78 and 1.22 times, and all between 0.3 and 2.5. Another 70 weak scatterers, whose limit is under 5 µΩ·cm, gave 0.8 to 2.3 times, and 34 that were run with spin 0.2 to 1.9. In semimetals and other hosts with few carriers, 46 gave 0.1 to 3.3 times. That leaves out the cases that we call unresolved and ten whose guests lay in another place, and no larger amount was compared. The functionals share these errors, so their spread is no bound on them. This method narrowly passed its lab check on crystals. r²SCAN (or PBEsol, for three with moments) was off by a factor of 1.32 on average, where our limit for passing is 1.35, against the measured residual resistivities of 21 crystals with 2 to 26% of vacancies or solutes. It gave 0.6 to 1.3 times the measured value, but 3.5 times for one nitride whose perfect crystal is unstable. It put in the right order all ten pairs that differ only in amount, and whose measured values differ by over 20%. None had interstitials or exchanged atoms, and none was of NiAl, TiN, Ru, Mo, Rh or Ir."], "members": [{"member": "2.9 for each 100 of all its sites", "r²SCAN": 5.3, "PBEsol": 5.1, "LDA": 5.0}, {"member": "12.0 for each 100 of all its sites", "r²SCAN": 20.4, "PBEsol": 19.5, "LDA": 19.3}], "agreement": {"margin": 2.0, "all methods": {"on_each_member's_sign": {"agree": 2, "disagree": 0}, "on_each_pair's_order": {"agree": 1, "disagree": 0}}, "PBEsol against r²SCAN": {"on_each_member's_sign": {"agree": 2, "disagree": 0}, "on_each_pair's_order": {"agree": 1, "disagree": 0}, "mean_difference": -0.55, "mean_absolute_difference_as_percent_of_the_mean_size": 4.3, "mean_absolute_difference_in_changes_between_members_as_percent_of_their_mean_size": 4.6}, "LDA against r²SCAN": {"on_each_member's_sign": {"agree": 2, "disagree": 0}, "on_each_pair's_order": {"agree": 1, "disagree": 0}, "mean_difference": -0.7, "mean_absolute_difference_as_percent_of_the_mean_size": 5.4, "mean_absolute_difference_in_changes_between_members_as_percent_of_their_mean_size": 5.3}}}]}